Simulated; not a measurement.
{"material": "amorphous SiO₂/largely crystalline HfO₂ with an oxide layer of 50% La and 50% Ta", "family": "dipole layers between amorphous silica and largely crystalline hafnia", "design": {"dopant": "La", "codopant": "Ta", "share": 50}, "added_cations_1e14_per_cm2": {"La": 3.63, "Ta": 3.63}, "method": "Learned potentials made this structure. NEP89 quenched the two films, and PET-MAD relaxed them, and then, with every mass set to 25 u, melted the middle of the stack at 5000 K, held it at 3200 K for 4.5 ps, cooled it to 1400 K in 9 ps and then to 100 K, and relaxed it. r²SCAN at 500 eV (PAW, Γ point, dipole correction) then relaxed it for up to 12 steps, towards 0.12 eV/Å. Atoms tagged 0 stayed where the potentials put them, and those tagged 2 moved as one body. The undoped stacks' and crystalline oxides' values were calculated beforehand in the DFT code, with the same PAW files. A threshold shift is the vacuum step of a blank, which is the same stack with a layer of HfO₂, less this stack's.", "check_against_measurements": "This method missed its check: for six elements, differences between mean shifts were 0.32 V off, where 0.25 was allowed and predicting no change gives 0.44. That supports a large change's direction, and not its size. The other quantities are unchecked.", "limits": "There is no silicon channel, gate metal or fixed charge, and the layer was put at the interface by hand. The potentials have no explicit long-range electrostatics. PET-MAD's energies favour large dipoles more than r²SCAN's do, so it probably exaggerates differences between layers. The slab's free faces can set its gap. The melt's height is fixed by an assumed volume for each oxide, which the added thickness mostly repeats.", "note": "This is one small glass. Its step scatters from glass to glass by 0.6 to 1.2 V, depending on the layer, so only the mean of many is a prediction. A state's shares are as the DFT code divides it among the atoms, and another division would give other shares.", "zero_of_the_shifts": "The blank only adds HfO₂ to HfO₂, which should shift nothing, yet its vacuum step lies 0.26 ± 0.05 V from that of the stack with no layer, for an unknown cause. So the zero of these shifts is unsure by about that much, and those from the blank were mostly more negative than the measured ones.", "threshold_shift_of_all_cells_V": {"mean": -0.384, "standard_error": 0.066, "cells": 128, "mean_from_the_stack_with_no_layer": -0.119}, "r2SCAN": {"vacuum_step_hafnia_less_silica_eV": -0.974, "slab_gap_eV": 3.813, "highest_filled_state_shares": {"O": 0.95, "Si": 0.0, "Hf": 0.05, "Ta": 0.0, "La": 0.0}, "lowest_empty_state_shares": {"O": 0.35, "Si": 0.01, "Hf": 0.04, "Ta": 0.55, "La": 0.05}, "threshold_shift_V": -0.081, "largest_force_left_eV_per_angstrom": 0.274, "dopants": {"La": {"effective_coordination_number": 5.15, "oxygen_bond_angstrom": 2.395, "share_of_its_oxygens_on_Si": 0.45, "share_of_its_oxygens_on_Hf": 0.5}, "Ta": {"effective_coordination_number": 5.15, "oxygen_bond_angstrom": 1.952, "share_of_its_oxygens_on_Si": 0.18, "share_of_its_oxygens_on_Hf": 0.53}}, "Si_O_Si_bridges": 42, "oxygens_on_one_Si": 12, "O_O_bonds": 0}, "structure_from_the_learned_potentials": {"cell_angstrom": [10.5, 10.5, 30.0], "elements": "O Si O O O Si Si Si Si O O Si O O Si O O Si O O O Si O O O O O Si Si Si O O O O O Si O Si O Si O O O Si Si O O O Si Si O O Si O Si O O O O O O Si O O Si O O O O O O Si Hf O O Hf O Hf O Hf O O Hf O Hf O O O O O Hf Hf Hf O O Hf O O O Hf O Hf O Hf O O O O Hf Hf Hf Hf O Hf O O O Hf O O O O O Hf O Hf O O O O Hf O O O O Hf O O O O O Hf O O O O Ta Ta La Ta O La O O O O O O O La O O Ta O La O O O", "tags": "000101101000011110101101111000110100010111000001100111101000011001010111222211211122221111112221221122221111221112222112212122111112211121222211111111111111111111111111", "positions_angstrom": [[9.705, 2.914, 5.457], [5.353, 4.503, 6.868], [2.316, 9.972, 5.982], [5.976, 4.004, 10.917], [0.91, 6.389, 7.798], [1.526, 7.844, 17.063], [6.649, 9.373, 11.175], [0.956, 6.766, 6.198], [9.196, 5.423, 12.113], [6.154, 0.969, 8.063], [7.594, 1.298, 5.895], [10.492, 2.656, 8.607], [0.578, 3.699, 7.512], [7.633, 8.617, 10.123], [6.008, 2.376, 10.969], [1.591, 7.466, 10.156], [1.839, 10.075, 10.503], [9.18, 1.547, 6.234], [5.533, 10.064, 10.193], [6.654, 5.392, 6.489], [9.77, 1.373, 12.045], [1.515, 8.65, 11.309], [1.204, 1.643, 8.985], [10.486, 9.112, 11.96], [8.423, 5.868, 13.525], [5.817, 1.934, 12.498], [8.744, 3.853, 12.13], [7.882, 5.614, 7.494], [3.874, 9.891, 6.518], [2.011, 6.292, 8.983], [2.979, 5.512, 12.053], [6.24, 6.371, 10.023], [5.508, 2.968, 6.351], [1.562, 3.242, 11.948], [10.183, 0.298, 5.884], [0.75, 9.684, 6.447], [4.953, 0.424, 5.816], [7.702, 7.088, 9.786], [9.308, 1.839, 7.832], [1.682, 4.78, 11.479], [9.778, 0.028, 9.936], [1.726, 2.819, 15.953], [0.666, 5.363, 5.375], [6.073, 1.426, 6.498], [3.725, 6.947, 6.681], [9.153, 5.271, 6.649], [5.13, 4.514, 8.489], [0.305, 5.529, 12.069], [8.992, 2.573, 11.185], [10.303, 4.247, 6.191], [4.221, 5.457, 6.223], [9.879, 3.195, 9.983], [0.811, 0.12, 9.371], [0.098, 0.945, 15.027], [6.262, 4.814, 9.569], [3.804, 10.355, 8.083], [7.564, 2.034, 10.588], [2.442, 7.147, 5.745], [4.506, 8.368, 6.444], [0.769, 9.697, 8.081], [0.193, 8.203, 5.981], [0.026, 10.263, 16.163], [7.879, 10.18, 11.937], [7.91, 7.113, 8.145], [4.909, 0.551, 9.032], [5.887, 8.479, 12.239], [7.689, 4.542, 8.715], [4.783, 1.896, 9.98], [3.37, 6.848, 8.277], [2.546, 8.442, 12.506], [8.686, 6.286, 10.817], [9.442, 10.307, 11.511], [0.905, 6.587, 24.186], [0.897, 2.584, 22.618], [0.905, 5.11, 22.802], [4.403, 1.333, 24.198], [5.098, 3.312, 18.57], [1.108, 7.497, 20.487], [2.655, 5.436, 24.618], [0.785, 3.79, 20.052], [3.659, 4.675, 16.581], [0.364, 5.82, 19.51], [6.152, 3.996, 23.092], [6.155, 0.184, 24.625], [0.901, 1.329, 24.198], [7.901, 10.363, 22.804], [6.139, 9.071, 20.951], [2.615, 3.789, 21.028], [2.796, 6.474, 20.538], [7.514, 8.886, 18.814], [10.131, 2.484, 16.571], [5.802, 10.306, 19.306], [7.904, 6.585, 24.189], [4.4, 7.833, 22.611], [0.903, 10.365, 22.797], [6.72, 2.915, 17.063], [2.652, 2.626, 24.573], [7.898, 2.586, 22.613], [3.069, 0.862, 17.414], [7.441, 8.794, 16.886], [6.156, 7.876, 24.566], [7.902, 1.334, 24.197], [4.404, 10.361, 22.81], [2.653, 3.994, 23.097], [7.817, 3.562, 18.809], [8.135, 6.823, 16.299], [2.539, 9.044, 20.956], [6.077, 3.802, 20.923], [6.153, 9.248, 23.094], [9.652, 9.25, 23.083], [7.825, 7.794, 20.486], [4.293, 2.849, 20.418], [9.707, 8.499, 20.828], [4.404, 6.58, 24.193], [2.647, 7.878, 24.564], [9.646, 2.63, 24.575], [7.899, 7.836, 22.604], [9.613, 5.599, 17.783], [0.439, 6.701, 16.829], [9.654, 5.441, 24.616], [4.402, 5.109, 22.803], [8.165, 6.245, 19.117], [9.654, 7.881, 24.554], [4.35, 7.635, 20.42], [4.4, 2.582, 22.613], [2.652, 9.247, 23.089], [1.3, 9.195, 16.107], [9.012, 4.378, 16.104], [9.543, 4.097, 21.036], [4.21, 0.944, 20.046], [6.424, 5.066, 19.32], [9.654, 0.186, 24.614], [6.153, 5.434, 24.617], [1.39, 8.41, 18.592], [6.154, 6.535, 20.703], [8.436, 2.448, 20.431], [2.648, 0.184, 24.617], [7.121, 1.102, 19.983], [7.903, 5.113, 22.801], [0.905, 7.835, 22.6], [6.15, 2.627, 24.568], [9.651, 3.998, 23.098], [2.443, 2.857, 18.848], [4.848, 6.273, 18.589], [4.021, 0.786, 14.266], [9.138, 9.462, 16.14], [5.101, 2.371, 14.209], [4.72, 6.22, 16.708], [4.104, 9.809, 16.186], [7.534, 5.401, 15.158], [1.85, 4.918, 9.817], [1.828, 1.763, 13.483], [6.171, 10.435, 17.241], [3.744, 3.427, 13.85], [4.94, 2.212, 16.242], [3.059, 7.407, 16.589], [6.442, 5.007, 17.081], [0.209, 0.703, 17.503], [0.052, 3.79, 18.068], [4.34, 6.986, 12.79], [5.641, 7.992, 16.344], [5.69, 5.975, 14.859], [3.196, 2.806, 17.121], [6.725, 3.474, 14.958], [1.861, 0.284, 19.386], [10.336, 1.902, 20.01], [4.323, 8.95, 18.893], [8.294, 1.829, 16.696]]}, "structure_after_r2SCAN": {"cell_angstrom": [10.5, 10.5, 30.0], "elements": "O Si O O O Si Si Si Si O O Si O O Si O O Si O O O Si O O O O O Si Si Si O O O O O Si O Si O Si O O O Si Si O O O Si Si O O Si O Si O O O O O O Si O O Si O O O O O O Si Hf O O Hf O Hf O Hf O O Hf O Hf O O O O O Hf Hf Hf O O Hf O O O Hf O Hf O Hf O O O O Hf Hf Hf Hf O Hf O O O Hf O O O O O Hf O Hf O O O O Hf O O O O Hf O O O O O Hf O O O O Ta Ta La Ta O La O O O O O O O La O O Ta O La O O O", "tags": "000101101000011110101101111000110100010111000001100111101000011001010111222211211122221111112221221122221111221112222112212122111112211121222211111111111111111111111111", "positions_angstrom": [[9.705, 2.914, 5.457], [5.353, 4.503, 6.868], [2.316, 9.972, 5.982], [5.986, 3.977, 10.909], [0.91, 6.389, 7.798], [1.325, 7.758, 16.707], [6.669, 9.411, 11.19], [0.956, 6.766, 6.198], [9.158, 5.416, 12.036], [6.154, 0.969, 8.063], [7.594, 1.298, 5.895], [10.492, 2.656, 8.607], [0.578, 3.699, 7.512], [7.61, 8.624, 10.124], [6.02, 2.344, 10.916], [1.599, 7.475, 10.143], [1.86, 10.085, 10.496], [9.18, 1.547, 6.234], [5.546, 10.082, 10.197], [6.654, 5.392, 6.489], [9.774, 1.393, 11.98], [1.54, 8.652, 11.302], [1.204, 1.643, 8.985], [10.528, 9.133, 11.966], [8.311, 5.899, 13.359], [5.868, 1.798, 12.406], [8.7, 3.844, 12.075], [7.882, 5.614, 7.494], [3.874, 9.891, 6.518], [2.011, 6.292, 8.983], [2.918, 5.481, 12.014], [6.227, 6.363, 10.039], [5.508, 2.968, 6.351], [1.48, 3.218, 11.807], [10.183, 0.298, 5.884], [0.75, 9.684, 6.447], [4.953, 0.424, 5.816], [7.683, 7.103, 9.772], [9.308, 1.839, 7.832], [1.629, 4.765, 11.432], [9.791, -0.002, 9.921], [1.598, 2.782, 15.625], [0.666, 5.363, 5.375], [6.073, 1.426, 6.498], [3.725, 6.947, 6.681], [9.153, 5.271, 6.649], [5.13, 4.514, 8.489], [0.264, 5.515, 12.024], [8.976, 2.573, 11.131], [10.303, 4.247, 6.191], [4.221, 5.457, 6.223], [9.862, 3.229, 9.948], [0.82, 0.118, 9.369], [-0.035, 0.891, 14.712], [6.267, 4.802, 9.569], [3.804, 10.355, 8.083], [7.57, 2.021, 10.497], [2.442, 7.147, 5.745], [4.506, 8.368, 6.444], [0.769, 9.697, 8.081], [0.193, 8.203, 5.981], [-0.156, 10.21, 15.835], [7.92, 10.187, 11.933], [7.91, 7.113, 8.145], [4.909, 0.551, 9.032], [5.929, 8.56, 12.295], [7.689, 4.542, 8.715], [4.757, 1.905, 9.948], [3.37, 6.848, 8.277], [2.603, 8.435, 12.465], [8.701, 6.276, 10.726], [9.472, 10.312, 11.502], [0.762, 6.686, 23.792], [0.753, 2.683, 22.223], [0.761, 5.209, 22.408], [4.259, 1.432, 23.804], [4.866, 3.521, 18.314], [0.945, 7.503, 20.11], [2.511, 5.535, 24.224], [0.627, 3.765, 19.724], [3.417, 4.67, 16.265], [0.219, 5.798, 19.216], [6.009, 4.095, 22.698], [6.011, 0.283, 24.23], [0.758, 1.428, 23.803], [7.757, 10.462, 22.409], [6.041, 9.296, 20.533], [2.473, 3.887, 20.645], [2.666, 6.556, 20.176], [7.348, 8.975, 18.391], [10.002, 2.467, 16.231], [5.662, 10.37, 18.806], [7.76, 6.684, 23.794], [4.256, 7.932, 22.216], [0.759, 10.464, 22.402], [6.621, 2.795, 17.011], [2.508, 2.725, 24.178], [7.755, 2.685, 22.218], [2.9, 0.845, 17.039], [7.243, 8.734, 16.457], [6.012, 7.975, 24.171], [7.759, 1.433, 23.802], [4.26, 10.46, 22.415], [2.509, 4.093, 22.702], [7.794, 3.868, 18.453], [7.937, 6.731, 16.081], [2.405, 9.102, 20.561], [5.994, 3.859, 20.558], [6.009, 9.346, 22.699], [9.508, 9.349, 22.688], [7.681, 7.934, 20.086], [4.14, 2.893, 20.065], [9.567, 8.608, 20.444], [4.26, 6.679, 23.799], [2.503, 7.978, 24.169], [9.502, 2.729, 24.18], [7.755, 7.934, 22.209], [9.409, 5.527, 17.523], [0.233, 6.616, 16.53], [9.51, 5.54, 24.222], [4.259, 5.208, 22.408], [8.021, 6.376, 18.832], [9.51, 7.98, 24.159], [4.164, 7.757, 20.023], [4.256, 2.681, 22.219], [2.508, 9.346, 22.694], [1.092, 9.109, 15.753], [8.922, 4.331, 15.799], [9.342, 4.138, 20.642], [4.125, 0.999, 19.67], [6.24, 5.212, 18.997], [9.511, 0.285, 24.22], [6.01, 5.533, 24.222], [1.228, 8.365, 18.23], [5.975, 6.704, 20.356], [8.201, 2.565, 20.045], [2.505, 0.283, 24.223], [6.814, 1.569, 18.87], [7.759, 5.212, 22.406], [0.762, 7.934, 22.205], [6.006, 2.726, 24.173], [9.508, 4.097, 22.703], [2.258, 2.775, 18.563], [4.694, 6.402, 18.228], [3.927, 0.758, 14.073], [8.947, 9.426, 15.768], [5.061, 2.31, 14.068], [4.553, 6.15, 16.355], [3.858, 9.663, 15.84], [7.387, 5.282, 14.934], [1.826, 4.91, 9.775], [1.798, 1.696, 13.284], [5.977, 10.351, 16.72], [3.738, 3.362, 13.599], [4.808, 2.271, 16.087], [2.859, 7.332, 16.255], [6.227, 4.967, 16.783], [0.056, 0.628, 17.18], [-0.057, 3.74, 17.759], [4.405, 6.924, 12.581], [5.436, 7.912, 15.882], [5.539, 5.834, 14.528], [3.038, 2.798, 16.832], [6.663, 3.381, 14.79], [1.703, 0.291, 18.983], [10.048, 1.906, 19.696], [4.158, 9.064, 18.445], [8.2, 1.806, 16.469]]}, "run_times": ["melt and quench of 2 cells with the learned potential PET-MAD, 64 runs (168 atoms): 2,310 to 6,753 s each on 4 vCPUs (AMD EPYC, Intel Xeon).", "r²SCAN relaxation, 128 runs (168 atoms): 128 to 709 s each on 16 vCPUs (AMD EPYC, Intel Xeon).", "HSE06 single point, 4 runs (168 atoms): 451 to 754 s each on 16 vCPUs (AMD EPYC)."]}